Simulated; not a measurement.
{"capacitor": "A film of wurtzite Al₀.₆₇Sc₀.₃₃N (0001), 8 cation planes thick, at the polar bulk's lattice, between C-ended TaC(111) electrodes", "model": "It's a periodic stack at 0 K, which starts as one domain with abrupt, coherent interfaces, though the search may move their outermost anions. One slab of the electrode joins the film's top to the next image's bottom, which shorts the capacitor. The cell's area is 27.6 Å², each plane has 3 of the film's cations, and the electrodes are strained onto it. The alloy is one ordered arrangement, with the same composition in every layer, and its rarer cations in zigzag chains of neighbours across the film, so its gap can differ from a random alloy's. Unless a change is named, the film starts stoichiometric, in whole bilayers. Polarisation is counted from the flat, layered form's, so it points to the metal-polar face.", "method": "Plane-wave PAW DFT in VASP 6.6.1 at 520 eV, with 6 irreducible k-points, Gaussian smearing of 0.15 eV and no spin. For each face the learned potential PET-MAD proposed structures, from a basin-hopping search of the registry and the outermost atoms' places, at one orientation of the electrode. The whole stack's atoms and its third cell vector were then relaxed in r²SCAN+rVV10, with PET-MAD proposing the steps. Every other method is a single point on that structure. A barrier is the distance from the Fermi level to the film's band edge, extrapolated to its outermost cations along the straight line of the electrostatic potential at its middle's atoms, whose slope is the field. In a polar (001) fluorite that line is fitted with a tail from each face, which falls to 31% a plane, so its field is the one that the middle would have without the faces' distortions. r²SCAN+rVV10's edges are those of a crystal that repeats the film's middle, on a Γ-centred mesh and without spin–orbit coupling. Each other method's edges are those, moved by its difference from r²SCAN+rVV10 in the bulk. r²SCAN+rVV10, PBEsol, LDA and RPBE, whose gaps are too small, are each self-consistent in the whole stack, as is TASK, whose gap is wider. The values with HSE06's edges keep r²SCAN+rVV10's potential and Fermi level in the stack. The polarisation is the Berry phase of the crystal that repeats the middle, and the displacement field adds the electrons' response to the film's field, by PBEsol's optical permittivity. A layer's offset is null where it lacks a fifth or more of the bulk's anions. A contact is a pair within 1.2 times the sum of its covalent radii, and isn't a bond where anions lie between two metals.", "known_errors": "These ideal interfaces miss our marks against measured ones, which are rough, oxidised and full of defects. Our 52 barriers with HSE06's edges are a mean of 0.6 eV (28%) off, counting three that we couldn't calculate as wholly wrong, and their changes between electrodes 0.47 eV (94%), with 71% of signs right. In GaN the Fermi level always came out too near the valence band, by up to 1.2 eV. In our own tests, HSE06 in the whole stack differed from its edges alone by a mean of 0.15 eV, and by up to 0.7 (25%). An electrode twice as thick moved two stacks' barriers by up to 0.07 eV (3%), and Quantum ESPRESSO matched VASP's PBEsol barriers to a mean of 0.01 eV (under 1%). The barriers' changes on switching also miss our mark. Eight are a mean of 0.7 eV (130%) from measured ones, which is worse than guessing no change. SrRuO₃'s screening length on BaTiO₃ is 2.1 and 3.4 times two measured ones. An electrode twice as thick moved two stacks' changes by 0.05 eV (14 and 10%). Faces of nearly the same energy can have very different barriers, and the search can miss a lower one. Between HfO₂, Hf₀.₅Zr₀.₅O₂ and ZrO₂ on one electrode, beyond the usual shift between those films, 30% of the barriers differed by over 0.25 eV (14% of their mean), and the worst by 2.5 eV, which can reverse the change on switching. So such a difference may come from the face that was found, and not from the film or electrode.", "numerical_checks": "The relaxation took 4 DFT points, and left a largest force of 0.022 eV/Å. A single point with spin ended with no moment over 0.05 µB. A finer k-mesh moves PBEsol's barriers by up to 0.022 eV (0.8% of its gap), and the voltage across the film from 0.374 to 0.389 V (by 4%).", "the_film's_bulk": {"lattice": "stress-free", "atoms_in_its_cell": 12, "that_cell's_r²SCAN+rVV10_edges_A": [5.636, 5.657, 4.96], "angles_deg": [90.0, 90.0, 119.9], "gaps_eV": {"r²SCAN+rVV10": 3.28, "PBEsol": 2.8, "LDA": 2.75, "RPBE": 2.94, "TASK": 3.93, "HSE06": 4.2}, "the_polar_phase's_r²SCAN+rVV10_polarisation_across_the_film_uC_per_cm2": 106.3, "its_PBEsol_optical_permittivity": 5.7}, "the_electrodes": {"crystal": "rock-salt TaC", "face": "C-ended TaC(111)", "r²SCAN+rVV10_bulk_a_b_c_A": [4.454, 4.454, 4.454], "principal_strains_to_fit_the_film_percent": [3.8, 3.3], "atomic_planes": 7, "atoms_in_its_first_plane": {"C": 3}}, "on_switching": {"about": "The downward state is the upward one inverted. Each polarity has its own lowest interfaces, so these include any change in their bonding or registry, which a real electrode may not follow. The effective screening length is ε₀ times the barrier's change over the displacement field's, and is negative where that bonding outweighs the imperfect screening.", "either_electrode": {"electron_barrier_with_the_polarisation_pointing_away_less_towards_it_eV": {"r²SCAN+rVV10": -0.42, "PBEsol": -0.37, "LDA": -0.35, "RPBE": -0.37, "TASK": -0.47, "the_methods_agree_in_sign": "yes", "PBEsol_on_a_finer_k-mesh": -0.39}, "r²SCAN+rVV10_effective_screening_length_A": -0.017}}, "polarised_upwards": {"outcome": "It stays polar, with 102% of the bulk's polarisation across its middle.", "between_the_outermost_cation_planes_A": 17.54, "barriers_at_the_bottom_and_top_eV": {"HSE06's edges on r²SCAN+rVV10's line-up": {"for_electrons": [2.12, 2.54], "for_holes": [2.16, 1.74]}, "r²SCAN+rVV10": {"for_electrons": [1.79, 2.21], "for_holes": [1.59, 1.17]}, "PBEsol": {"for_electrons": [1.45, 1.83], "for_holes": [1.43, 1.06]}, "LDA": {"for_electrons": [1.42, 1.77], "for_holes": [1.41, 1.07]}, "RPBE": {"for_electrons": [1.58, 1.96], "for_holes": [1.45, 1.07]}, "TASK": {"for_electrons": [2.25, 2.72], "for_holes": [1.77, 1.3]}, "PBEsol_on_a_finer_k-mesh": {"for_electrons": [1.43, 1.82], "for_holes": [1.45, 1.06]}}, "upward_field_in_the_film_MV_per_cm": {"r²SCAN+rVV10": 2.4, "PBEsol": 2.1, "LDA": 2.0, "RPBE": 2.1, "TASK": 2.7}, "r²SCAN+rVV10_in_the_middle": {"upward_polarisation_of_its_structure_at_no_field_uC_per_cm2": 108.9, "upward_displacement_field_uC_per_cm2": 110.1, "strain_across_the_film_percent": 0.2}, "r²SCAN+rVV10_cation_planes_from_the_bottom": {"height_A": [0.0, 2.64, 5.12, 7.6, 10.09, 12.58, 15.05, 17.54], "cations'_offset_above_their_layer's_anions_A": [0.4, 0.53, 0.52, 0.51, 0.52, 0.52, 0.5, 0.53], "that_offset_in_the_bulk_A": [0.5, 0.5, 0.5, 0.5, 0.5, 0.5, 0.5, 0.5], "states_at_the_Fermi_level_per_eV_and_cation": [0.037, 0.0016, 0.00023, 2.6e-05, 3e-05, 0.00011, 0.00074, 0.0057], "cations'_mean_Bader_charge_e": [2.19, 2.23, 2.23, 2.23, 2.23, 2.23, 2.23, 2.22]}, "r²SCAN+rVV10_interfaces": {"bottom": {"outermost_cations_to_the_electrode's_first_plane_A": 1.83, "that_plane's_buckling_A": 0.05, "outermost_non-metals'_heights_beyond_those_cations_A": {"N": [0.34, 0.43, 0.43]}, "contacts_from_the_film_to_the_electrode": [{"pair": "N–C", "per_nm2": 10.9, "shortest_and_mean_A": [1.44, 1.45]}, {"pair": "Sc–C", "per_nm2": 10.9, "shortest_and_mean_A": [2.34, 2.34]}, {"pair": "Sc–Ta", "per_nm2": 10.9, "shortest_and_mean_A": [3.24, 3.26]}], "Bader_charge_of_the_electrode's_nearer_half_e_per_nm2": 1.44, "outermost_non-metals'_mean_Bader_charges_e": {"N": -1.81}, "search": "Of 192 structures relaxed on PET-MAD, no other was distinct and low enough to try in DFT."}, "top": {"outermost_cations_to_the_electrode's_first_plane_A": 2.1, "that_plane's_buckling_A": 0.04, "outermost_non-metals'_heights_beyond_those_cations_A": {"N": [-0.53, -0.53, -0.52]}, "contacts_from_the_film_to_the_electrode": [{"pair": "Al–C", "per_nm2": 7.2, "shortest_and_mean_A": [2.04, 2.04]}, {"pair": "Sc–C", "per_nm2": 3.6, "shortest_and_mean_A": [2.23, 2.23]}, {"pair": "Sc–Ta", "per_nm2": 10.9, "shortest_and_mean_A": [3.63, 3.64]}], "Bader_charge_of_the_electrode's_nearer_half_e_per_nm2": -5.57, "outermost_non-metals'_mean_Bader_charges_e": {"N": -2.21}, "search": "Of 192 structures relaxed on PET-MAD, no other was distinct and low enough to try in DFT."}}, "r²SCAN+rVV10_structure": {"formula": "N24Sc8Al16C12Ta9", "cell_A": [[5.636, 0.0, 0.0], [-2.818, 4.905, 0.0], [-0.039, -0.035, 28.831]], "atoms_x_y_z_A": "C 2.88 1.64 -4.33; C 0.07 3.27 -4.33; C -2.75 4.90 -4.30; Ta -1.82 3.29 -3.11; Ta 3.81 0.02 -3.11; Ta 1.00 1.66 -3.11; C -0.87 1.63 -1.84; C 1.95 3.26 -1.84; C -0.84 4.89 -1.79; Sc -2.77 4.90 -0.45; N -1.01 1.87 -0.43; N 1.81 3.03 -0.43; N -0.61 4.90 -0.34; Al 0.08 3.23 0.23; Al 2.89 1.66 0.23; N 0.10 3.13 2.06; N 2.92 1.76 2.06; N 2.71 4.89 2.21; Sc -0.90 4.89 2.62; Al -0.91 1.63 2.64; Al 1.90 3.25 2.64; N -1.02 1.77 4.53; N 1.80 3.11 4.53; N -0.79 4.89 4.76; Sc 2.75 4.89 5.07; Al 0.03 3.20 5.15; Al 2.85 1.68 5.15; N 0.11 3.11 7.03; N 2.93 1.78 7.03; N 2.68 4.89 7.22; Sc -0.86 4.89 7.53; Al -0.94 1.67 7.64; Al 1.88 3.21 7.64; N -1.01 1.77 9.51; N 1.81 3.12 9.51; N -0.78 4.90 9.68; Sc 2.77 4.90 10.04; Al 0.03 3.22 10.11; Al 2.85 1.67 10.11; N 0.10 3.12 11.99; N 2.92 1.77 11.99; N 2.70 4.90 12.22; Sc -0.84 4.90 12.54; Al -0.94 1.69 12.60; Al 1.88 3.20 12.60; N -1.03 1.80 14.47; N 1.79 3.09 14.48; N -0.76 4.90 14.70; Sc 2.75 4.90 14.93; Al 0.03 3.21 15.12; Al 2.85 1.68 15.12; N 0.10 3.10 17.01; N 2.92 1.79 17.01; N 2.65 4.90 17.02; Sc -0.92 4.90 17.44; Al -0.93 1.63 17.59; Al 1.89 3.26 17.59; C 1.90 3.24 19.63; C -0.92 1.61 19.63; C -0.91 4.88 19.67; Ta 2.83 4.87 20.55; Ta 2.84 1.60 20.57; Ta 0.02 3.23 20.57; C 0.97 4.88 22.00; C 0.96 1.61 22.00; C -1.86 3.25 22.01; Ta -0.90 1.58 23.24; Ta 1.92 3.24 23.24; Ta -0.92 4.86 23.24"}}, "run_times": ["r²SCAN+rVV10 relaxation of the film's bulk crystal in VASP (12 atoms): 1,844 s on 32 vCPUs (AMD EPYC).", "r²SCAN+rVV10, PBEsol, LDA, RPBE, TASK band edges of the film's bulk crystal in VASP (12 atoms): 82 s on 32 vCPUs (Intel Xeon).", "HSE06 band edges of the film's bulk crystal in VASP (12 atoms): 927 s on 32 vCPUs (AMD EPYC).", "r²SCAN+rVV10 Berry phases and PBEsol optical permittivity of the film's bulk crystal in VASP (12 atoms): 672 s on 32 vCPUs (AMD EPYC).", "r²SCAN+rVV10 relaxation of an electrode's bulk crystal in VASP (8 atoms): 668 s on 16 vCPUs (AMD EPYC).", "search for an interface's structure with the learned potential PET-MAD, 2 runs (45 atoms): 162 to 230 s each on 32 vCPUs (AMD EPYC, Intel Xeon).", "first relaxation of a capacitor with the learned potential PET-MAD (69 atoms): 15 s on 8 vCPUs (Intel Xeon).", "r²SCAN+rVV10 relaxation of a capacitor in VASP, with steps from PET-MAD (69 atoms): 947 s on 32 vCPUs (AMD EPYC).", "r²SCAN+rVV10 single point of a capacitor in VASP, with Bader charges by critic2 (69 atoms): 327 s on 32 vCPUs (AMD EPYC).", "PBEsol, LDA, RPBE single points of a capacitor in VASP (69 atoms): 327 s on 32 vCPUs (AMD EPYC).", "PBEsol single point of a capacitor in VASP (69 atoms): 312 s on 32 vCPUs (AMD EPYC).", "r²SCAN+rVV10 single point of a capacitor with spin in VASP (69 atoms): 414 s on 32 vCPUs (AMD EPYC).", "TASK single point of a capacitor in VASP (69 atoms): 388 s on 32 vCPUs (AMD EPYC).", "r²SCAN+rVV10 band edges and Berry phase of a crystal that repeats the film's middle in VASP (12 atoms): 65 s on 32 vCPUs (AMD EPYC)."]}